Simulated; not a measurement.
{"formula": "Ag2GaAlS4", "space_group": "I-4", "property": "point defect", "of": {"defect": "F on S's site"}, "method": {"name": "HSE06 supercell at one k-point, with the atoms held where r²SCAN left them after a search in PBEsol, and corrected for its size", "program": "VASP 6.6.1, with our DFT code for the band gap and the permittivities, and pydefect 0.10.1 for the correction", "known_error": "Twenty donors' levels were 0.13 eV from measured ones on average, but the eight deeper than 0.1 eV were 0.3 off and the worst 1.2."}, "notes": ["Charges from +1 to −1 were calculated, in a supercell of 48 atoms whose images lie 10.5 Å apart. There, at one mean-value k-point, away from Γ, VASP relaxed eight defect structures with PBEsol, and then, with r²SCAN, the best at each charge that the defect held. A relaxation stops, often at its first step in the second functional, once it is predicted to gain under 4 meV more in the first or 8 meV in the second, and that gain is counted. One that runs out of steps may have up to 50 meV left. The size correction (after Kumagai and Oba) uses a static permittivity of 8.2 to 8.3 by axis.", "Only the nearest neighbours are listed, so longer bonds may be left out.", "The remaining notes are on the crystal's structure and ground state.", "r²SCAN puts Cu's and Ag's filled d levels too high, so such a compound's gap is typically 0.6 to 1.1 eV too narrow, and can close."], "caution": "Some of these results are doubtful; see the notes after them.", "structure": {"cell": {"a": 5.745, "c": 10.36}, "sites": [["Ag", "2a", 0, 0, 0], ["Ag", "2c", 0, 0.5, 0.25], ["Ga", "2b", 0, 0, 0.5], ["Al", "2d", 0, 0.5, 0.75], ["S", "8g", 0.2078, 0.2514, 0.6262]], "relaxed_in": "r²SCAN", "starting_structure": "a calculated one from the Open Quantum Materials Database"}, "values": {"host_band_gap_eV": 2.71, "stable_charges": [1, -1], "transition_levels": [{"charges": "+1/-1", "above_valence_band_eV": 1.9, "below_conduction_band_eV": 0.81}]}, "ground_state": {"method": "r²SCAN", "program": "our DFT code", "energy_above_hull_meV_per_atom": 1, "magnetic_order": "none"}, "notes_on_the_results": {"notes": ["VASP then ran HSE06 on four of the defect's structures and on the perfect cell, with the atoms held. Those are the states that were stable in r²SCAN or might become so, and the hybrid hasn't tested any other charge. The valence-band top is the perfect cell's highest level, moved by r²SCAN's step from its k-point to the true top, and the gap of 2.7 eV is HSE06's by our DFT code.", "As the Fermi level rises through the gap, the defect's charge goes from +1 to −1. (+1/−1) lies 1.90 eV above the valence-band top and 0.81 eV below the conduction-band bottom. It takes more than one electron at once (negative U), and there the charge 0 lies 0.20 eV higher.", "Counting from the valence-band top, the study from r²SCAN's energies, in the same gap, has (+1/−1) at 1.75 eV.", "At a charge of +1, it has 1 Al at 1.78 Å and 1 Ga at 2.13 Å, where S had 1 Al at 2.26 Å, 1 Ga at 2.28 Å and 2 Ag at 2.56 Å (of which 2 Ag are now 3.78 Å away), and lies 0.8 Å off the site. At a charge of −1, it has 1 Al at 1.68 Å and 2 Ag at 2.51 to 2.64 Å, where S had 1 Al at 2.26 Å, 1 Ga at 2.28 Å and 2 Ag at 2.56 Å (of which 1 Ga is now 2.94 Å away), and lies 1.1 Å off the site, and 2 Ag atoms have moved 0.8 to 1.0 Å towards the defect's site.", "HSE06 often makes so wide a gap too narrow, by a few tenths of an eV or, in the widest, by over 2 eV, so levels may lie further from one edge or both than is given, and one just inside the true gap may be missed."]}, "run_times": {"this_property": ["Our DFT code, r²SCAN single point (8 atoms, 4×4×4 k-mesh): 5 s on 4 vCPUs (Intel Xeon 6975P-C).", "Our DFT code, HSE06 single point with band energies (8 atoms, 4×4×4 k-mesh, bands at 2 k-points): 46 s on 16 vCPUs (AMD EPYC).", "Our DFT code, r²SCAN single point with band energies (8 atoms, 5×5×5 k-mesh, bands at 4 k-points): 10 s on 4 vCPUs (AMD EPYC).", "Our DFT code, r²SCAN DFPT Γ-point phonons, permittivity and Born charges with their ground state (8 atoms, 5×5×5 k-mesh, further k-points of its own for the field's response): 37 s on 16 vCPUs (AMD EPYC).", "pydefect, finite-size charge corrections, 12 runs: 2 to 3 s each on 4 vCPUs, summing to 25 s.", "Its runs, timed or not, include those on the perfect crystal, and the semilocal search for the defect's structures."]}}